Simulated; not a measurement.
{"formula": "Zr3Al3C5", "space_group": "P6_3/mmc", "property": "lattice thermal conductivity", "of": {"temperature_K": 300}, "method": {"name": "harmonic phonons by finite displacements in r²SCAN", "program": "Our DFT code for the forces and phonopy 4.13 for the interpolation, with our own scripts for the force constants and sums", "known_error": "In our tests of r²SCAN, 11 of 136 crystals with a measured structure had an imaginary mode, and in 7 crystals whose lowest mode was at 20i to 73i cm⁻¹, VASP's lay within 9 cm⁻¹ of it."}, "notes": ["The electrons are smeared by 0.15 eV, which weakens any anomaly that comes from the Fermi surface.", "In a metal an imaginary mode can depend on the functional: in our test on a compound without moments, one of about 70i cm⁻¹ in r²SCAN was a real 75 in PBEsol.", "The k-points can move a metal's low modes far: in our tests a denser mesh raised one by half in one metal, and made a large imaginary one real in another."], "structure": {"cell": {"a": 3.348, "c": 27.636}, "sites": [["Zr", "2a", 0, 0, 0], ["Zr", "4f", "1/3", "2/3", 0.5955], ["Al", "2b", 0, 0, 0.25], ["Al", "4f", "1/3", "2/3", 0.1774], ["C", "2c", "1/3", "2/3", 0.25], ["C", "4e", 0, 0, 0.1525], ["C", "4f", "1/3", "2/3", 0.0502]], "relaxed_in": "r²SCAN", "starting_structure": "a calculated one from the Materials Project"}, "values": {"conductivity_W_per_m_K": null}, "ground_state": {"method": "r²SCAN", "program": "our DFT code", "energy_above_hull_meV_per_atom": 0, "magnetic_order": "none"}, "notes_on_the_results": {"notes": ["No conductivity was calculated, since the Boltzmann equation needs every phonon to be real.", "There are imaginary modes at 2 of the 4 wavevectors that were calculated. The lowest calculated mode is 53i cm⁻¹ at M. It has 86% of its kinetic energy on Al, and moves the atoms mostly along c. Al moves furthest. So the crystal, as calculated, would distort at 0 K, unless zero-point motion prevents it. Heat can make such a structure stable, which harmonic phonons can't show. The interpolation between the waves goes down to 89i cm⁻¹, which may be its own error."]}, "run_times": {"this_property": ["Our DFT code, r²SCAN single point (22 atoms, 288 k-points): 23 s on 4 vCPUs (Intel Xeon).", "Our DFT code, r²SCAN single point, 73 runs: from 13 s (22 atoms, 392 k-points) to 3.6 min (44 atoms, 196 k-points) on 16 vCPUs, summing to 1.9 h.", "phonopy, phonon spectrum and thermal properties from given force constants (22 atoms): 2 s on 4 vCPUs (AMD EPYC).", "phonopy, phonon density of states from given force constants (22 atoms): 1 s on 4 vCPUs (AMD EPYC).", "Together these used 31 vCPU-hours."]}}